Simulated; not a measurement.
{"formula": "BaZnAs2", "space_group": "Cmcm", "property": "relaxed structure and formation energy", "method": {"name": "r²SCAN+rVV10", "program": "dft"}, "notes": ["A learned potential took the relaxation's first steps, and DFT finished it. No distortion of lower symmetry was looked for, except any that an order of spins or orbitals brings, so the crystal may be unstable against one.", "The hull is built from a list of measured and predicted phases of these elements, in the same method. Most of those were relaxed by a learned potential and then loosely by DFT, which in a few left the potential's cell as it was.", "The states at the Fermi level are averaged over about 0.1 eV.", "A label such as As1 counts that element's sites, in the structure's order.", "The formation energy is relative to bcc Ba, hcp Zn and grey As."], "structure": {"cell": {"a": 4.824, "b": 16.587, "c": 4.816}, "sites": [["Ba", "4c", 0, 0.1047, 0.25], ["Zn", "4c", 0, 0.3159, 0.25], ["As", "4c", 0, 0.4678, 0.25], ["As", "4c", 0, 0.7488, 0.25]], "relaxed_in": "r²SCAN+rVV10", "before_relaxation": {"source": "a calculated one from the Open Quantum Materials Database", "space_group": "Cmcm", "cell": {"a": 4.843, "b": 16.956, "c": 4.888}, "sites": [["Ba", "4c", 0, 0.1039, 0.25], ["Zn", "4c", 0, 0.3164, 0.25], ["As", "4c", 0, 0.4677, 0.25], ["As", "4c", 0, 0.7492, 0.25]]}}, "values": {"formation_energy_eV_per_atom": -0.813, "energy_above_hull_meV_per_atom": 89, "cohesive_energy_eV_per_atom": 3.32, "band_gap_eV": 0.0, "states_at_fermi_level_per_eV_per_atom": 0.24, "unenhanced_sommerfeld_coefficient_mJ_per_K2_per_mol_of_atoms": 0.56, "density_g_per_cm3": 6.08, "volume_Å3_per_atom": 24.08, "magnetic_order": "none", "dimensions_of_bonding": 3, "is_polar": false, "nearest_neighbours_Å": {"Zn–As": 2.52, "Ba–As": 3.31}, "neighbours": {"Ba": "10 As at 3.31 to 3.61 Å and 1 Zn at 3.50 Å", "Zn": "5 As (1 at 2.52, 2 at 2.64 and 2 at 2.66 Å) [ZnAs₅ square pyramid]", "As1": "1 Zn at 2.52 Å, 2 As at 2.63 Å and 6 Ba (2 at 3.31 and 4 at 3.61 Å)", "As2": "4 Zn (2 at 2.64 and 2 at 2.66 Å) and 4 Ba (2 at 3.40 and 2 at 3.42 Å)"}, "lowest_mixture_of_other_formulas": [{"formula": "BaZn2As2", "space_group": "Pnma", "share_of_atoms": 0.625, "formation_energy_eV_per_atom": -0.846, "structure_is_from": "the Materials Project"}, {"formula": "BaAs2", "space_group": "Pc", "share_of_atoms": 0.375, "formation_energy_eV_per_atom": -0.992, "structure_is_from": "the Materials Project"}], "energy_above_that_mixture_meV_per_atom": 89}, "notes_on_the_results": {"notes": ["Through its 10 As, Ba shares faces with 6 Ba and 5 Zn, edges with 8 Ba, and corners with 4 Ba and 6 Zn. Through its 5 As, Zn shares faces with 5 Ba, edges with 4 Zn, and corners with 6 Ba and 4 Zn (Zn–As–Zn 130 to 132°).", "Another structure of this formula, one built by analogy with a form of BaZnBi₂, in space group I4/mmm, lies 30 meV per atom below the crystal. That structure has a formation energy of −0.842 eV per atom and 24.5 Å³ per atom, and is listed with 8 atoms in its primitive cell. On its own mesh of k-points, that structure's gap is zero in r²SCAN+rVV10.", "No moments survive from a start with parallel spins."], "on_the_method": {"known_error": "On compounds with a large volume per atom in our tests, it missed measured formation enthalpies by 0.06 eV per atom and volumes by 1.7% on average. Its competing phases and elements may have used any of our builds. Put on one zero, their energies agreed within 0.13 meV per atom in nine of ten, but about one magnetic run in fifty ended in another state."}}, "run_times": {"relaxation_and_ground_state": ["The learned potential PET-MAD, first guess at the structure, which DFT may not use (8 atoms): 10 s on 4 vCPUs (Intel Xeon).", "r²SCAN+rVV10 single point, 3 runs (8 atoms): from 13 s (200 k-points, light settings) to 21 s (200 k-points, spin-polarised, light settings) on 4 vCPUs (Intel Xeon), summing to 49 s.", "r²SCAN+rVV10 single point (8 atoms, 480 k-points): 6 s on 16 vCPUs (AMD EPYC).", "r²SCAN+rVV10 relaxation, 2 runs (8 atoms): 10 s (480 k-points, 6 steps) and 11 s (216 k-points, 9 steps) on 16 vCPUs (AMD EPYC).", "r²SCAN+rVV10 single point with band energies (8 atoms, 224 k-points, bands at 202 k-points): 11 s on 16 vCPUs (AMD EPYC).", "Together these used 14 vCPU-minutes."]}}